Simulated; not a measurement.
{"formula": "MnNiRhSn", "space_group": "I-4m2", "property": "electric field gradients and quadrupole couplings", "method": {"name": "r²SCAN", "program": "our DFT code", "known_error": "In our tests on 74 crystals, none a known magnet or with a U, 83 quadrupole couplings lay typically 10% from the measured ones, but small ones can be far off, and in four salts with nearly degenerate d orbitals Fe's Mössbauer splittings were mostly 1.6 to 3 times too large."}, "notes": ["The gradients are for atoms at rest. Vzz is the tensor's principal value of largest size. A coupling is the size of eQVzz/h, for the isotope's tabulated quadrupole moment Q (Stone, IAEA, INDC(NDS)-0833, 2021).", "Spin–orbit coupling is left out, which can move the gradients at and beside Sn. In our tests it moved some heavy elements' by next to nothing, and Bi's in Bi₂Se₃ by over half.", "The gradient at Ni is less sure than the known error says. In our repeats of gradients over 0.3 × 10²¹ V/m² that passed our other checks, our DFT code's and VASP's sizes differed by over a quarter at 17 of 48 sites of Ni and 12 of 44 of Ir, against 4% of all others.", "The gradients are those of the magnetic state, whose order, uneven filling of the orbitals or slight distortion can give a site a gradient or an asymmetry that the structure's symmetry forbids. Where it makes a site's atoms differ, the largest is given. An NQR line leaves out the hyperfine field of that order, which would split it.", "The remaining notes are on the crystal's structure and ground state.", "r²SCAN can give a metal moments that are too large, or that the real one lacks, and can choose the wrong order."], "caution": "Some of these results are doubtful; see the notes after them.", "values": {"sites": {"Mn": {"Vzz_1e21_V_per_m2": -0.72, "asymmetry": 0.0, "Vzz_axis": "along c", "isotope": "55Mn", "quadrupole_coupling_size_MHz": 5.72, "highest_NQR_line_MHz": 1.72}, "Ni": {"Vzz_1e21_V_per_m2": -2.05, "asymmetry": 0.0, "isotope": "61Ni", "quadrupole_coupling_size_MHz": 8.04, "highest_NQR_line_MHz": 4.02}, "Rh": {"Vzz_1e21_V_per_m2": 0.59, "asymmetry": 0.0}, "Sn": {"Vzz_1e21_V_per_m2": -0.23, "asymmetry": 0.0}}}, "structure": {"cell": {"a": 4.149, "c": 6.783}, "sites": [["Mn", "2a", 0, 0, 0], ["Ni", "2c", 0, 0.5, 0.25], ["Rh", "2d", 0, 0.5, 0.75], ["Sn", "2b", 0, 0, 0.5]], "relaxed_in": "r²SCAN", "starting_structure": "a calculated one from the Alexandria database"}, "ground_state": {"method": "r²SCAN", "program": "our DFT code", "energy_above_hull_meV_per_atom": 37, "magnetic_order": "ferromagnetic"}, "notes_on_the_results": {"notes": ["By Löwdin's projections, Mn's d orbitals hold 5.57 electrons, and dxy + dx²−y² − (dxz + dyz)/2 − dz² is −0.01, with z along the axis of Vzz. These counts move charge from anions to cations, so they compare only between sites with like neighbours, and to about 0.03 electron. A positive imbalance makes Vzz more positive, but uneven p orbitals, which aren't counted, often outweigh it.", "At Ni, Rh and Sn, a coarser mesh of k-points may change the gradient by up to a quarter, or by 0.04 × 10²¹ V/m² where it is small."]}, "run_times": {"this_property": ["Our DFT code, r²SCAN single point with electric field gradients, 2 runs (4 atoms, spin-polarised): 63 s (6,912 k-points) and 2.5 min (18,000 k-points) on 16 vCPUs.", "Our DFT code, r²SCAN single point (4 atoms, 3,888 k-points, spin-polarised): 3.3 min on 4 vCPUs (Intel Xeon).", "Together these used 70 vCPU-minutes."]}}